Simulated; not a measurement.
{"formula": "C13H17NO3", "space_group": "P-1", "property": "spin–orbit splittings at the band edges", "method": {"name": "r²SCAN with spin–orbit coupling", "program": "dft", "known_error": "In our tests on 11 semiconductors with no atom heavier than tellurium, r²SCAN's split-off energies were typically 5% under the measured ones (in Carrier and Wei, arXiv:cond-mat/0403409), while its gaps are usually too narrow, and its spin splittings have had only one test against measurement (Sakano et al., arXiv:1205.3005)."}, "notes": ["The bands, and so the gap, were made self-consistent with spin–orbit coupling, with no atom moved.", "The crystal has an inversion, which with time reversal keeps every level twofold, so no band's spins are split.", "Coordinates of k are in the reciprocal axes of the conventional cell.", "The remaining notes are on the crystal's structure and ground state.", "In a crystal of molecules, the gap in r²SCAN+rVV10 was typically 35 to 45% narrower than by G₀W₀ in our tests."], "values": {"r²SCAN_gap_without_the_coupling_eV": 3.12, "r²SCAN_gap_with_the_coupling_eV": 3.12, "valence_top_at": "near k = (−0.42, 0.42, 0.08)", "conduction_bottom_at": "zone-boundary point k = (0, 0.5, 0)", "valence_spin_splitting_meV": 0, "valence_spin_splitting_coefficient_α_eV_Å": 0, "conduction_spin_splitting_meV": 0, "conduction_spin_splitting_coefficient_α_eV_Å": 0}, "structure": {"cell": {"a": 5.668, "b": 9.519, "c": 11.425, "alpha": 103.23, "beta": 92.74, "gamma": 104.67}, "sites": [["C", "2i", 0.0269, 0.3483, 0.0474], ["C", "2i", 0.1466, 0.9027, 0.7706], ["C", "2i", 0.1598, 0.846, 0.6481], ["C", "2i", 0.2047, 0.7536, 0.0236], ["C", "2i", 0.2067, 0.8537, 0.1276], ["C", "2i", 0.2326, 0.2786, 0.6499], ["C", "2i", 0.2886, 0.5118, 0.6045], ["C", "2i", 0.3512, 0.0001, 0.8447], ["C", "2i", 0.3823, 0.8848, 0.6008], ["C", "2i", 0.4153, 0.3454, 0.762], ["C", "2i", 0.411, 0.0201, 0.3247], ["C", "2i", 0.4239, 0.9586, 0.202], ["C", "2i", 0.4751, 0.5891, 0.7144], ["H", "2i", 0.0246, 0.1297, 0.1912], ["H", "2i", -0.0012, 0.7706, 0.5903], ["H", "2i", 0.031, 0.8557, 0.1611], ["H", "2i", 0.0464, 0.2798, 0.673], ["H", "2i", 0.1039, 0.5152, 0.628], ["H", "2i", 0.2337, 0.1629, 0.6104], ["H", "2i", 0.237, 0.9916, 0.3614], ["H", "2i", 0.252, 0.5164, 0.8381], ["H", "2i", 0.3325, 0.5671, 0.5316], ["H", "2i", 0.337, 0.0445, 0.9395], ["H", "2i", 0.3385, 0.4082, 0.3075], ["H", "2i", 0.3752, 0.7425, 0.9881], ["H", "2i", 0.3633, 0.2891, 0.8336], ["H", "2i", 0.3961, 0.8394, 0.506], ["H", "2i", 0.3996, 0.6589, 0.2577], ["H", "2i", 0.4383, 0.4421, 0.1164], ["H", "2i", 0.4645, 0.7033, 0.7517], ["O", "2i", 0.01, 0.446, 0.1401], ["O", "2i", 0.2292, 0.331, 0.0134], ["O", "2i", 0.2935, 0.3597, 0.5601], ["N", "2i", 0.4229, 0.505, 0.8089]], "relaxed_in": "r²SCAN+rVV10", "starting_structure": "a measured one from the Crystallography Open Database"}, "ground_state": {"method": "r²SCAN+rVV10", "program": "dft", "energy_above_hull_meV_per_atom": 164, "magnetic_order": "none"}, "notes_on_the_results": {"notes": ["Without the coupling, neither edge is a threefold level that lies clear of the other bands, so no split-off energy is given.", "The remaining notes are on the crystal's structure and ground state.", "Its volume ends 6% smaller than in the measured structure from which it began. The calculation leaves out thermal and zero-point expansion."]}, "run_times": {"this_property": ["r²SCAN single point, 2 runs (68 atoms): 11 s (16 k-points) and 40 s (84 k-points) on 16 vCPUs (Intel Xeon).", "r²SCAN single point with band energies, 2 runs (68 atoms, 16 k-points): 10 s (bands at 53 k-points) and 11 s (bands at 30 k-points) on 16 vCPUs (AMD EPYC).", "r²SCAN+SOC single point with band energies (68 atoms, 16 k-points, with a search for the band edges over many further k-points): 22 s on 16 vCPUs (AMD EPYC).", "Together these used 25 vCPU-minutes."]}}